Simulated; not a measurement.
{"formula": "Nb2VRu", "space_group": "P4/mmm", "property": "Mössbauer parameters", "of": {"nucleus": "99Ru"}, "method": {"name": "r²SCAN", "program": "dft", "known_error": "In our tests its isomer shifts missed 11 measured ones by 0.06 mm/s on average, of a range of 1.9."}, "notes": ["The parameters are for atoms at rest. Velocities are for the γ ray of 89.4 keV. The coupling is eQVzz, for the excited level's tabulated quadrupole moment Q of +231 mb (Stone, IAEA, INDC(NDS)-0833, 2021).", "The isomer shift is against Ru metal, from the density at the nucleus by a straight line that is fitted to the measured shifts of 11 sites. Four of those are complex ions, which we calculated in salts of our own choice. We haven't compared this nucleus's calculated couplings with measured ones."], "structure": {"cell": {"a": 3.14, "c": 6.35}, "sites": [["Nb", "2g", 0, 0, 0.2461], ["V", "1c", 0.5, 0.5, 0], ["Ru", "1d", 0.5, 0.5, 0.5]], "relaxed_in": "r²SCAN", "starting_structure": "a calculated one from the Alexandria database"}, "values": {"sites": {"Ru": {"isomer_shift_mm_per_s": 0.04, "quadrupole_coupling_mm_per_s": -0.3, "Vzz_1e21_V_per_m2": -3.91, "asymmetry": 0, "Vzz_axis": "along c"}}}, "ground_state": {"method": "r²SCAN", "program": "dft", "energy_above_hull_meV_per_atom": 25, "magnetic_order": "none"}, "notes_on_the_results": {"notes": ["By Löwdin's projections, Ru's d orbitals hold 7.32 electrons, and dxy + dx²−y² − (dxz + dyz)/2 − dz² is +0.05, with z along the axis of Vzz. These counts move charge from anions to cations, so they compare only between sites with like neighbours, and to about 0.03 electron. A positive imbalance makes Vzz more positive, but uneven p orbitals, which aren't counted, often outweigh it."]}, "run_times": {"this_property": ["r²SCAN single point with electric field gradients (4 atoms, 15,552 k-points): 17 s on 16 vCPUs (AMD EPYC).", "r²SCAN single point with electric field gradients (4 atoms, 6,084 k-points): 25 s on 4 vCPUs (AMD EPYC).", "r²SCAN single point (4 atoms, 3,388 k-points): 20 s on 4 vCPUs (AMD EPYC).", "Together these used 7.5 vCPU-minutes."]}}